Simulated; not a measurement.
{"formula": "Ga2O3", "space_group": "R-3c", "property": "phonon-limited carrier mobility", "of": {"carriers": "electrons"}, "method": {"name": "Iterated Boltzmann equation with all phonons and electron–phonon matrix elements in PBEsol at the structure given, dipoles and quadrupoles included, on bands that our own script fitted to HSE06's, without spin–orbit coupling", "program": "ABINIT 10.8.3, and our DFT code for HSE06's bands", "known_error": "It leaves out defects, dopants, polarons and two-phonon scattering, and in our tests ten mobilities of crystals without oxygen came out 0.7 to 3.2 times those measured, and those of KTaO₃'s and anatase's electrons, which lie in bands of d states, five and eight times."}, "notes": ["Values without an axis are means over directions.", "The acoustic phonons' share is that of the resistivity's mean over directions, on the coarser mesh of wavevectors.", "The remaining notes are on the crystal's structure and ground state.", "The measured crystal that matches it was made under high pressure, and may be only metastable at normal pressure.", "A real form can lie above another if it is made at high pressure or temperature. DFT can also misrank two forms, as r²SCAN puts rutile above anatase, and hcp Co above bcc.", "The gap in r²SCAN is typically 20 to 30% too narrow, by our tests."], "caution": "Some of these results are doubtful; see the notes after them.", "values": {"drift_mobility_300K_cm2_per_V_s": 420, "drift_mobility_by_axis_300K_cm2_per_V_s": {"a": 440, "c": 380}, "weighted_mobility_300K_cm2_per_V_s": 55, "diffusion_coefficient_300K_cm2_per_s": 11, "momentum_relaxation_time_300K_fs": 63, "acoustic_branches_share_of_resistance_to_nearest_5_percent": 5, "conductivity_mass_300K_in_electron_masses": 0.27, "density_of_states_mass_of_all_valleys_300K_in_electron_masses": 0.26, "effective_density_of_states_300K_1e19_per_cm3": 0.33, "modelled_seebeck_coefficient_at_1e18_per_cm3_300K_microvolt_per_K": -270, "modelled_highest_power_factor_300K_microwatt_per_cm_K2": 5.8, "electronic_permittivity": 3.9, "static_permittivity": 14.5, "highest_phonon_energy_meV": 88}, "structure": {"cell": {"a": 4.984, "c": 13.443}, "sites": [["Ga", "12c", 0, 0, 0.1446], ["O", "18e", 0.3036, 0, 0.25]], "relaxed_in": "r²SCAN", "starting_structure": "a measured one from the Crystallography Open Database"}, "measured": ["The measured electron mass is 0.316 mₑ, along c, from the infrared dielectric function, on a film (quoted by Hilfiker et al., arXiv:2101.06595, 2021).", "The measured electron mass is 0.316 mₑ, along c, the longitudinal mass, from the infrared dielectric function, on a film (quoted by Hilfiker et al., arXiv:2101.06595, 2021).", "The measured electron mass is 0.297 mₑ, in the basal plane, from the infrared dielectric function, on a film (quoted by Hilfiker et al., arXiv:2101.06595, 2021).", "The measured electron mass is 0.297 mₑ, in the basal plane, the transverse mass, from the infrared dielectric function, on a film (quoted by Hilfiker et al., arXiv:2101.06595, 2021).", "The measured static permittivity is 18.01, along c, at room temperature, by infrared ellipsometry, on a film (Stokey et al., arXiv:2108.12058, 2021).", "The measured static permittivity is 12.14, in the basal plane, at room temperature, by infrared ellipsometry, on a film (Stokey et al., arXiv:2108.12058, 2021).", "The measured electronic permittivity is 3.76, along c, at room temperature, by spectroscopic ellipsometry, on a film (Hilfiker et al., arXiv:2101.06595, 2021).", "The measured electronic permittivity is 3.86, in the basal plane, at room temperature, by spectroscopic ellipsometry, on a film (Hilfiker et al., arXiv:2101.06595, 2021).", "The measured electron mobility is 203 cm²/(V s), in the basal plane, at room temperature, by the Hall effect, on a Si-doped film (Oshima et al., Science and Technology of Advanced Materials, 2026).", "A static permittivity can change greatly with temperature where a phonon is soft.", "Defects scatter too, so a real sample's value tends to lie below a perfect crystal's."], "ground_state": {"method": "r²SCAN", "program": "our DFT code", "energy_above_hull_meV_per_atom": 18, "magnetic_order": "none"}, "notes_on_the_results": {"notes": ["The electrons lie in one valley at Γ.", "The permittivities are PBEsol's, with its gap widened by 1.82 eV, as much as HSE06 widens it between PBEsol's edges. 1/ε∞ − 1/ε₀, together with the polar phonons' energy, sets how strongly those of long wavelength scatter. At shorter wavelengths the scattering keeps more of PBEsol's own screening.", "The Seebeck coefficient and the power factor are from a model with these carriers alone, in which the conductivity is a power of the energy, fitted to the Boltzmann equation's solution. The power factor is the highest within the doping that the model covers, at about 3 × 10¹⁸ per cm³. The model leaves out scattering by dopants, screening by their carriers, and phonon drag. In our tests on 19 samples of seven crystals, within the doping that it covers, it gave 0.3 to 1.4 times the measured Seebeck coefficients, and typically 0.8 times. It gave 1.2 to 6 times four measured power factors. Whether a crystal with so wide a gap can be doped that far isn't calculated. With a third as many wavevectors the power factor is 9% higher.", "With PBEsol's own bands (conductivity mass 0.24 mₑ) and electronic permittivity (4.5), the mobility would be about 1.2 times as high. With a third as many wavevectors for the carriers, the mobility is 6% higher. That is for the mean. The coarser mesh gives 460 in the basal plane and 410 along c.", "The remaining notes are on the crystal's structure and ground state.", "The crystal lies 18 meV per atom above another structure of this formula, a measured one (COD 2004987) in space group C2/m."]}, "run_times": {"this_property": ["ABINIT, PBEsol search for band valleys with its ground state (10 atoms): 5.7 min on 32 vCPUs (AMD EPYC).", "ABINIT, PBEsol DFPT electron–phonon coupling with its ground state and iterative Boltzmann mobilities (10 atoms, 4×4×4 q-mesh, k-meshes up to 66×66×66 near the band edge): 3.0 h on 60 vCPUs (Intel Xeon)."]}}